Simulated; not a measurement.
{"formula": "Mg2HfTaN4", "space_group": "P2/m", "property": "optical response and colour of a metal", "method": {"name": "r²SCAN", "program": "dft", "known_error": "In our tests on 21 metals, its reflectance near 633 nm missed the measured one by 4 percentage points in the median, but by 19 to 28 in copper, TiN and AuAl₂, and in an earlier test by 38 in VN."}, "notes": ["The spectrum is that of independent particles, without local fields or spin–orbit coupling. The free electrons' damping isn't calculated, but taken as 0.1 eV. The transitions between bands are smeared by 0.1 eV, and their lifetimes, which would smooth peaks and dips, are left out.", "A reflectance is a flat surface's at normal incidence, and the colour is that of its mirror reflection in daylight. They and ε are means over polarisations. The film is free-standing and has that mean ε, and the sunlight is AM1.5G. The sphere is far smaller than the wavelength, and a value for a range is a mean over photon energy. The dip is the lowest clear local minimum from 390 to 750 nm, and its place is only rough.", "The lowest plasmon is taken as the first energy at which ε₁ rises through zero with an ε₂ under 2, or under 5 if that zero is sharp. The strongest peak of energy loss can lie far higher."], "structure": {"cell": {"a": 5.401, "b": 3.107, "c": 5.429, "beta": 109.21}, "sites": [["Mg", "1a", 0, 0, 0], ["Mg", "1e", 0.5, 0.5, 0], ["Hf", "1f", 0, 0.5, 0.5], ["Ta", "1g", 0.5, 0, 0.5], ["N", "2m", 0.2541, 0, 0.7398], ["N", "2n", 0.2574, 0.5, 0.259]], "relaxed_in": "r²SCAN", "starting_structure": "a calculated one from the Alexandria database"}, "values": {"unscreened_plasma_energy_of_free_electrons_eV": 4.28, "least_unscreened_plasma_energy_over_polarisations_eV": 3.05, "polarisation_of_plasmon_and_onset": "in the direction in which the crystal conducts best", "lowest_plasmon_eV": 1.88, "interband_onset_eV": null, "width_of_clear_window_above_plasmon_eV": 1.17, "reflectance_percent": {"450 nm": 21, "550 nm": 12, "633 nm": 7, "650 nm": 8}, "permittivity_at_633_nm": {"ε1": 2.5, "ε2": 0.4}, "dip_in_reflectance": {"wavelength_nm": 630, "reflectance_percent": 7}, "interband_ε2": {"0.5 eV": 1.2, "0.75 eV": 0.28, "1 eV": 0.41, "1.25 eV": 2.6, "1.5 eV": 0.79, "2 eV": 0.15, "3 eV": 0.52, "5 eV": 2.9}, "colour_CIELAB": {"L*": 41, "a*": -1, "b*": -20, "C*": 20}, "sunlight_absorbed_by_an_opaque_piece_percent": 60, "daylight_through_a_10_nm_film_percent": 93, "width_of_hyperbolic_range_eV": 0.47, "absorption_of_a_small_sphere_in_water_um2_per_um3": {"400 to 700 nm": 1.8, "700 to 1350 nm": 26}, "mean_interband_ε2_from_800_to_2500_nm": 1.1}, "ground_state": {"method": "r²SCAN", "program": "dft", "energy_above_hull_meV_per_atom": 67, "magnetic_order": "none"}, "notes_on_the_results": {"notes": ["The free electrons' plasma energy is 4.28 eV (5.2 along b, 4.4 along a and 3.1 perpendicular to the ab plane). The plasmon is given for light polarised in the direction in which the crystal conducts best. With the transitions between bands, the lowest plasmon lies at 1.88 eV, where that polarisation's ε₁ rises through zero and ε₂, with the free electrons' part, is 0.48.", "Up to 8 eV, the mean ε₂ of the transitions between bands has local peaks of 3.1 at 1.2 eV and 10 at 3.6 eV. For light polarised in the direction in which the crystal conducts best, the ε₂ of the transitions between bands is already over 1 at 0.3 eV, the lowest energy that is looked at, so no onset is given. But it falls under 1 higher up. Counting only energies below 5 eV, it stays there longest from 0.58 eV, and that stretch ends at 3.05 eV. It stays under 1 from the plasmon up to 3.05 eV, which is a clear window of 1.17 eV.", "At 633 nm, by axis, ε is 0.71 + 0.43i along b, 2.4 + 0.53i along a and 4.4 + 0.24i perpendicular to the ab plane. Depending on the polarisation, the reflectance runs from 2 to 12%, a contrast of 10 points.", "Between 0.5 and 5 eV, a small sphere of it in water absorbs with its most prominent peak at 1.58 eV, where its cross-section for each volume is 85 μm² per μm³ and ε is −3.5 + 0.83i for the polarisation that absorbs most. The sphere's plasmon needs ε₁ near −3.5 and a small ε₂.", "From 1.35 eV to 1.82 eV the crystal is hyperbolic: ε₁ is negative for one polarisation and positive for another, and in both larger in size than ε₂. The loss matters least at 1.58 eV, where ε is −3.5 + 0.83i along b and 2.7 + 0.62i nearly perpendicular to the ab plane. Its lower end is set by the positive ε₁, and just beyond it ε is 1.0 + 1.1i nearly perpendicular to the ab plane. Its upper end is set by the negative ε₁, and just beyond it ε is −0.49 + 0.52i along b."]}, "run_times": {"this_property": ["r²SCAN single point with independent-particle optics (8 atoms, 686 k-points, 81 bands, k·p interpolation between the k-points): 69 s on 4 vCPUs (AMD EPYC)."]}}